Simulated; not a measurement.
{"title": "On fluorinated β-Ga₂O₃(010), with 11.6 F per nm², one Ga atom takes 2 OiPr in exchange for the surface's halide", "sort": "ligand exchange", "process": "A model of a step in thermal atomic layer etching. Materials and reagents are varied systematically, so this pair needn't be a known or workable etch.", "surface": "fluorinated β-Ga₂O₃(010), with 11.6 F per nm². The reacting atom is one of the top Ga atoms, chosen for its bonds to F. It starts with 3 F and 2 O as neighbours, of which no F is terminal.", "notation": "Each energy is that of its equation's right side less the left, so it's negative where energy is released. What isn't in square brackets is a gas. OiPr is isopropoxide.", "series": [{"series": "On fluorides and fluorinated surfaces, a metal atom takes 2 OiPr in exchange for the surface's halide", "what_changes": "the surface", "here": "fluorinated β-Ga₂O₃(010), with 11.6 F per nm²"}, {"series": "On fluorinated β-Ga₂O₃(010), with 11.6 F per nm², one Ga atom takes 2 of an anionic ligand in exchange for the surface's halide", "what_changes": "the ligand", "here": "OiPr"}, {"series": "On fluorinated β-Ga₂O₃(010), with 11.6 F per nm², one Ga atom takes one OiPr after another", "what_changes": "their number", "here": 2}], "method": {"slab": "The slab was cut from the bulk crystal, with 6 planes, of which the lowest 2 are held. Some of the top layer's O were each exchanged for two F, at places that were sought with the learned potential PET-MAD and ranked in r²SCAN+rVV10. Its back has the same ending, which is held too. For this record DFT relaxed all but the 48 held atoms of the slab's 136 (Ga₄₈O₅₆F₃₂), in a periodic cell of 11.59 by 12.21 Å at 104° (1.37 nm²) that is 30 Å high.", "dft": "Plane-wave PAW DFT in our DFT code, with a cutoff of 570 eV (around which the plane waves fade out), the Γ point alone, Gaussian smearing of 0.02 eV and a dipole correction. Each gas is one molecule in a box, at the same cutoff. Structures were converged on r²SCAN+rVV10's own forces, to 0.03 eV/Å unless a doubt says otherwise, by our optimiser, in which a learned potential only chooses the next point. Each energy is then a single point with a search for lower electronic states, magnetic ones included. The values in HSE06-D3(BJ), rev-vdW-DF2, RPBE and ωB97M-V are such single points on r²SCAN+rVV10's structures, and not those methods' own minima or saddles. RPBE has no dispersion term, so can put a state that dispersion binds, as it does a large adsorbed molecule, far too high.", "search": "Each changed surface was searched with the potential PET-MAD-S 1.6, learned from r²SCAN without spin, with D3(BJ) added, in 144 to 624 relaxations from random starts, short hot dynamics, ligands placed anew and hops of anions. Only forms in which every ligand is whole and bonded to the reacting atom, and no other metal atom has moved by over 1.6 Å, were counted. Those counts include a deeper search, from new starts and with more moves of anions, for the surface with 2 OiPr on its Ga atom and 2 F fewer and the surface without its Ga atom and 3 F. The vacancy was also searched without the limit on moves. Molecules' shapes and spins were searched with the learned potential OrbMol-v2. DFT relaxed the lowest one or few of each, and its own lowest is given. A lower form may exist."}, "known_errors": ["This sort missed our check against the temperatures at which chlorosilanes and TiCl₄ begin to etch fluoride powders, which tests only an order. Over 17 cases, the energy of an atom's whole removal from one flat face in r²SCAN+rVV10 put 28 of 38 like pairs (74%) in the measured order, where the mark was 75% and chance gives 50%. Those cases rest on seven slabs, and no other ligand or sort of surface was tested.", "A search with twice the effort and another seed led DFT to a form of one of the changed surfaces over 0.1 eV lower in 11 of 46 repeated cases (by up to 1.33 eV). Those repeats were made without any deeper search. On halides, slabs with 1.5 to 2.1 times the atoms changed 12 cases' energies by 0.076 eV on average (2.1% of their mean size), and by at most 0.22. VASP, on the same structures and where it found the same total moments, changed 26 cases' energies by 0.035 eV on average (1.3% of their mean size), and by at most 0.18. A finer k-mesh changed 24 cases' energies by 0.007 eV on average (0.2% of their mean size), and by at most 0.08.", "With two or more ligands on the atom, one search alone can miss a far lower form. ", "Molecules and crystals passed our check of the changes between like cases, against measured or tabulated enthalpies, which include the vibrations that these energies lack. r²SCAN+rVV10's mean errors, with their shares of the enthalpies' mean size, were 0.17 eV (5%) for 19 sublimations of halides, 0.10 eV (9%) for 13 gaseous dimers and adducts, 0.31 eV (33%) for 9 gas reactions that each exchange two to four F for Cl (half of it from InF₃ alone) and 0.33 eV (35%) for 4 reactions that form gaseous acetylacetonates. In the first two groups its values mostly lie above the enthalpies. On r²SCAN+rVV10's structures the four shares were 4, 8, 50 and 52% in HSE06-D3(BJ); 11, 10, 39 and 46% in rev-vdW-DF2; 43, 42, 41 and 53% in RPBE; 4, 5, 35 and 24% in ωB97M-V.", "Energies are electronic ones, extrapolated to no smearing, with no zero-point, thermal or entropy terms and no spin–orbit coupling. They hold for this slab and coverage, and the slab's size wasn't varied for this case.", "These are differences between minima. No barrier was calculated, nor any decomposition of the ligands, and each gas is the one written molecule, though some would condense or form larger ones."], "values": [{"quantity": "energy to take up the last ligand from its acid", "definition": "[the surface with 1 OiPr on its Ga atom and 1 F fewer] + iPrOH → [the surface with 2 OiPr on its Ga atom and 2 F fewer] + HF", "eV": {"r²SCAN+rVV10": -0.05, "HSE06-D3(BJ)": -0.08, "rev-vdW-DF2": -0.04, "RPBE": 0.67, "ωB97M-V": -0.12}, "agreement": "The 4 methods with dispersion agree on the sign, and span 0.08 eV. RPBE, without dispersion, has the opposite sign to r²SCAN+rVV10."}, {"quantity": "energy for the atom to leave with its ligands", "definition": "[the surface with 2 OiPr on its Ga atom and 2 F fewer] → [the surface without its Ga atom and 3 F] + GaF(OiPr)₂", "eV": {"r²SCAN+rVV10": 5.88, "HSE06-D3(BJ)": 5.31, "rev-vdW-DF2": 4.84, "RPBE": 2.04, "ωB97M-V": 5.93}, "agreement": "The 4 methods with dispersion agree on the sign, and span 1.09 eV, or 19% of r²SCAN+rVV10's value. RPBE, without dispersion, has the same sign as r²SCAN+rVV10."}, {"quantity": "energy for the atom to leave as its plain halide", "definition": "[the starting surface] → [the surface without its Ga atom and 3 F] + GaF₃", "eV": {"r²SCAN+rVV10": 4.97, "HSE06-D3(BJ)": 4.35, "rev-vdW-DF2": 3.98, "RPBE": 2.21, "ωB97M-V": 4.9}, "agreement": "The 4 methods with dispersion agree on the sign, and span 0.99 eV, or 20% of r²SCAN+rVV10's value. RPBE, without dispersion, has the same sign as r²SCAN+rVV10."}, {"quantity": "energy of the whole removal from this site", "definition": "[the starting surface] + 2 iPrOH → [the surface without its Ga atom and 3 F] + GaF(OiPr)₂ + 2 HF", "eV": {"r²SCAN+rVV10": 5.33, "HSE06-D3(BJ)": 4.71, "rev-vdW-DF2": 4.31, "RPBE": 2.81, "ωB97M-V": 5.27}, "agreement": "The 4 methods with dispersion agree on the sign, and span 1.02 eV, or 19% of r²SCAN+rVV10's value. RPBE, without dispersion, has the same sign as r²SCAN+rVV10."}, {"quantity": "energy of the vacancy's healing", "definition": "[the surface without its Ga atom and 3 F] → [the surface without its Ga atom and 3 F, with its other metal atoms free to change sites]", "eV": {"r²SCAN+rVV10": -1.22, "HSE06-D3(BJ)": -1.05, "rev-vdW-DF2": -0.94, "RPBE": -0.64, "ωB97M-V": -1.12}, "agreement": "The 4 methods with dispersion agree on the sign, and span 0.28 eV, or 23% of r²SCAN+rVV10's value. RPBE, without dispersion, has the same sign as r²SCAN+rVV10."}], "notes": ["In the search for the surface with 2 OiPr on its Ga atom and 2 F fewer, the learned potential met a form 0.29 eV below its own lowest, in which a ligand was no longer bonded to the reacting atom, and which DFT didn't calculate. That form was passed over, so the state may be metastable.", "The energies of leaving and removal are to the vacancy at the atom's own site. Adding the energy of healing gives them once its neighbours have moved."], "states": {"about": "All of these are r²SCAN+rVV10's, unless a key names another method. An atom's number is its place in the cell, and a bonded neighbour is any atom within about 1.3 times the sum of the covalent radii. A slab's gap and edges are those of the whole thin slab at its k-points, surface states and underside included, so they aren't the material's own. Where a molecule has no bound empty level, its LUMO is a state of its box. The dipole is the whole cell's, and is positive where its positive end is on top. Numbers differ from state to state. Positions are those of the reacting atom, its ligands and their bonded neighbours, or of the atoms around a vacancy, with the vacuum along +z.", "each": [{"state": "the starting surface", "formula": "Ga₄₈O₅₆F₃₂", "bonded_neighbours_Å": {"Ga125": "O102 1.85, O116 1.87, F109 1.93, F131 1.94, F129 1.98"}, "bonds_that_tie_it_to_the_surface_Å": {"Ga125": [1.85, 1.87, 1.93, 1.94, 1.98]}, "bader_charges_e": {"Ga125": 2.11}, "gap_eV": {"r²SCAN+rVV10": 3.34, "HSE06-D3(BJ)": 4.58}, "band_edges_from_the_vacuum_eV": {"r²SCAN+rVV10": {"highest_filled": -8.92, "lowest_empty": -5.59}, "HSE06-D3(BJ)": {"highest_filled": -9.83, "lowest_empty": -5.24}}, "dipole_e_Å": 0.0, "positions_Å": "O102 4.33 -0.01 13.62; F109 5.69 2.14 14.81; O116 2.88 2.11 14.84; Ga125 4.26 0.91 15.23; F129 5.79 0.00 16.08; F131 2.89 0.00 16.27"}, {"state": "the surface with 1 OiPr on its Ga atom and 1 F fewer", "formula": "Ga₄₈C₃H₇O₅₇F₃₁", "other_starts_relaxed_by_dft_lie_higher_by_eV": [0.0, 0.12, 0.12], "bonded_neighbours_Å": {"Ga125": "O102 1.86, O116 1.89, O136 1.98, F109 1.98, F130 2.00"}, "bonds_that_tie_it_to_the_surface_Å": {"Ga125": [1.86, 1.89, 1.98, 2.0]}, "ligands'_bonds_to_metal_atoms_Å": ["OiPr: O136–Ga125 1.98, O136–Ga126 1.95"], "rise_from_its_starting_place_Å": 0.04, "bader_charges_e": {"Ga125": 2.06, "O136": -1.17, "sum over the ligands": -0.53}, "gap_eV": {"r²SCAN+rVV10": 3.35, "HSE06-D3(BJ)": 4.57}, "dipole_e_Å": 0.58}, {"state": "the surface with 2 OiPr on its Ga atom and 2 F fewer", "formula": "Ga₄₈C₆H₁₄O₅₈F₃₀", "other_starts_relaxed_by_dft_lie_higher_by_eV": [0.19, 0.28, 0.7], "bonded_neighbours_Å": {"Ga125": "O102 1.87, O116 1.91, O146 1.99, O135 2.02, F109 1.99"}, "bonds_that_tie_it_to_the_surface_Å": {"Ga125": [1.87, 1.91, 1.99]}, "ligands'_bonds_to_metal_atoms_Å": ["OiPr: O135–Ga125 2.02, O135–Ga127 1.92", "OiPr: O146–Ga125 1.99, O146–Ga126 1.96"], "rise_from_its_starting_place_Å": 0.09, "bader_charges_e": {"Ga125": 2.02, "O135": -1.17, "O146": -1.18, "sum over the ligands": -1.12}, "gap_eV": {"r²SCAN+rVV10": 3.21, "HSE06-D3(BJ)": 4.41}, "band_edges_from_the_vacuum_eV": {"r²SCAN+rVV10": {"highest_filled": -7.52, "lowest_empty": -4.31}, "HSE06-D3(BJ)": {"highest_filled": -8.38, "lowest_empty": -3.97}}, "dipole_e_Å": 0.93, "positions_Å": "O102 4.32 -0.01 13.65; F109 5.68 2.11 14.81; O116 2.88 2.10 14.86; Ga125 4.23 0.83 15.32; Ga126 7.29 -0.90 15.25; Ga127 1.56 -0.91 15.25; O135 2.77 0.00 16.43; C136 2.18 0.79 17.52; C137 1.57 -0.18 18.51; C138 3.22 1.67 18.18; H139 1.41 1.43 17.07; H140 2.35 -0.81 18.95; H141 0.82 -0.82 18.05; H142 1.09 0.38 19.32; H143 3.87 1.11 18.84; H144 2.71 2.44 18.77; H145 3.81 2.24 17.45; O146 5.78 -0.07 16.19; C147 5.77 -0.43 17.61; C148 6.47 0.65 18.41; C149 6.40 -1.79 17.77; H150 4.71 -0.50 17.88; H151 6.08 1.64 18.17; H152 7.54 0.65 18.20; H153 6.33 0.47 19.48; H154 5.85 -2.57 17.24; H155 6.45 -2.07 18.83; H156 7.45 -1.80 17.43"}, {"state": "iPrOH", "formula": "C₃H₈O", "bonded_neighbours_Å": {"H1": "O2 0.96"}, "bader_charges_e": {"H1": 0.55, "O2": -1.11}}, {"state": "HF", "formula": "HF", "bonded_neighbours_Å": {"H1": "F2 0.92"}, "bader_charges_e": {"H1": 0.72, "F2": -0.72}}, {"state": "the surface without its Ga atom and 3 F", "formula": "Ga₄₇O₅₆F₂₉", "other_starts_relaxed_by_dft_lie_higher_by_eV": [0.31], "bonded_neighbours_Å": {"Ga125": "F129 1.74, O103 1.90, O102 1.94, O115 1.96, O113 2.07", "O115": "Ga117 1.78, Ga99 1.89, Ga125 1.96", "O102": "Ga81 1.84, Ga98 1.87, Ga125 1.94", "Ga117": "F131 1.72, F110 1.94, O115 1.78, O90 1.88", "F129": "Ga125 1.74", "F127": "Ga124 1.72", "Ga97": "O112 1.91, O101 1.92, O85 1.93, O105 2.07, O73 2.13, F110 1.94", "Ga124": "F127 1.72, F109 1.87, O114 1.83, O101 1.87"}, "gap_eV": {"r²SCAN+rVV10": 3.19, "HSE06-D3(BJ)": 4.46}, "dipole_e_Å": -0.48, "positions_Å": "Ga97 4.27 13.74 13.60; O102 1.35 11.76 13.66; O115 -0.17 13.72 14.86; Ga117 1.11 14.94 15.05; Ga124 4.48 10.82 15.21; Ga125 -0.06 11.77 14.98; F127 4.19 11.77 16.62; F129 -0.16 11.69 16.72"}, {"state": "GaF(OiPr)₂", "formula": "GaC₆H₁₄O₂F", "other_starts_relaxed_by_dft_lie_higher_by_eV": [0.0], "bonded_neighbours_Å": {"Ga1": "F2 1.74, O3 1.76, O14 1.76"}, "bader_charges_e": {"Ga1": 1.9, "F2": -0.73, "O3": -1.16, "O14": -1.17}, "homo_lumo_gap_eV": {"r²SCAN+rVV10": 5.17, "HSE06-D3(BJ)": 6.26}, "positions_Å": "Ga1 9.72 9.28 8.49; F2 10.36 9.17 6.87; O3 10.24 8.03 9.60; C4 9.70 8.00 10.94; C5 10.49 6.95 11.70; C6 8.22 7.69 10.91; H7 9.86 8.98 11.41; H8 10.35 5.97 11.23; H9 11.56 7.19 11.68; H10 10.16 6.90 12.74; H11 8.05 6.73 10.42; H12 7.81 7.64 11.92; H13 7.67 8.47 10.37; O14 8.66 10.60 8.96; C15 8.29 11.64 8.05; C16 7.51 11.08 6.88; C17 9.51 12.43 7.60; H18 7.64 12.30 8.63; H19 8.14 10.43 6.27; H20 6.65 10.50 7.23; H21 7.14 11.88 6.23; H22 10.17 11.79 7.01; H23 9.22 13.28 6.99; H24 10.06 12.80 8.47"}, {"state": "GaF₃", "formula": "GaF₃", "bonded_neighbours_Å": {"Ga1": "F4 1.72, F2 1.72, F3 1.72"}, "bader_charges_e": {"Ga1": 2.07, "F4": -0.69}}, {"state": "the surface without its Ga atom and 3 F, with its other metal atoms free to change sites", "formula": "Ga₄₇O₅₆F₂₉", "other_starts_relaxed_by_dft_lie_higher_by_eV": [0.27, 0.5], "bonded_neighbours_Å": {"Ga124": "O112 1.88, O114 1.89, O102 1.91, O103 1.95, F127 1.94", "O114": "Ga116 1.81, Ga124 1.89, Ga99 1.94", "O102": "Ga81 1.82, Ga98 1.89, Ga124 1.91", "Ga116": "F130 1.72, F126 1.92, O114 1.81, O90 1.85", "F127": "Ga125 1.87, Ga124 1.94", "Ga97": "O85 1.89, O111 1.89, O101 1.93, O105 2.02, O73 2.20, F126 1.94", "Ga98": "O86 1.87, O112 1.88, O102 1.89, O107 1.96, O74 1.98", "Ga125": "F128 1.86, F127 1.87, F110 1.90, F109 1.90, O103 2.02, O104 2.03"}, "gap_eV": {"r²SCAN+rVV10": 3.37, "HSE06-D3(BJ)": 4.61}, "dipole_e_Å": -0.31}]}, "run_times": ["r²SCAN+rVV10 relaxation in our DFT code, with the learned potential PET-MAD choosing the steps, 15 runs (132 to 156 atoms): 33 to 419 s each on 16 vCPUs (AMD EPYC, Intel Xeon).", "r²SCAN+rVV10 single point in our DFT code, with a search for lower electronic states, 15 runs (132 to 156 atoms): 56 to 143 s each on 16 vCPUs (AMD EPYC, Intel Xeon).", "search for low forms with the learned potential PET-MAD and D3(BJ), 5 runs (132 to 156 atoms): 1,232 to 3,575 s each on 16 vCPUs (AMD EPYC, Intel Xeon).", "search for low forms with the learned potential PET-MAD and D3(BJ), 3 runs (132 to 136 atoms): 1,759 to 1,982 s each on 32 vCPUs (AMD EPYC, Intel Xeon).", "rev-vdW-DF2 single point in our DFT code, with a search for lower electronic states, 5 runs (132 to 156 atoms): 44 to 90 s each on 16 vCPUs (AMD EPYC, Intel Xeon).", "RPBE single point in our DFT code, with a search for lower electronic states, 5 runs (132 to 156 atoms): 32 to 71 s each on 16 vCPUs (AMD EPYC).", "HSE06-D3(BJ) single point in our DFT code, with a search for lower electronic states, 3 runs (132 to 136 atoms): 14 to 20 s each on one H200.", "ωB97M-V single point in our DFT code, with a search for lower electronic states, 3 runs (132 to 136 atoms): 28 to 46 s each on one H200.", "HSE06-D3(BJ) single point in our DFT code, with a search for lower electronic states, 2 runs (146 to 156 atoms): 18 to 20 s each on one H100.", "ωB97M-V single point in our DFT code, with a search for lower electronic states, 2 runs (146 to 156 atoms): 44 to 52 s each on one H100.", "search for a molecule's low forms with the learned potential OrbMol-v2, 4 runs (2 to 24 atoms): 16 to 112 s each on 8 vCPUs (AMD EPYC).", "r²SCAN+rVV10 relaxation of a molecule in our DFT code, with the learned potential OrbMol-v2 choosing the steps, 5 runs (2 to 24 atoms): 12 to 87 s each on 16 vCPUs (AMD EPYC, Intel Xeon).", "r²SCAN+rVV10 single point of a molecule in our DFT code, with a search for lower electronic states, 3 runs (2 to 12 atoms): 29 to 40 s each on 8 vCPUs (AMD EPYC).", "rev-vdW-DF2 single point of a molecule in our DFT code, with a search for lower electronic states, 3 runs (2 to 12 atoms): 18 to 24 s each on 8 vCPUs (AMD EPYC).", "RPBE single point of a molecule in our DFT code, with a search for lower electronic states, 3 runs (2 to 12 atoms): 9 to 14 s each on 8 vCPUs (AMD EPYC).", "HSE06-D3(BJ) single point of a molecule in our DFT code, with a search for lower electronic states, 3 runs (2 to 12 atoms): 19 to 32 s each on 8 vCPUs (AMD EPYC).", "a run of our DFT code that needed more memory (12 atoms): 41 s on 8 vCPUs (AMD EPYC).", "ωB97M-V single point of a molecule in our DFT code, with a search for lower electronic states (12 atoms): 16 s on one H200.", "ωB97M-V single point of a molecule in our DFT code, with a search for lower electronic states, 2 runs (2 to 4 atoms): 61 to 66 s each on 8 vCPUs (AMD EPYC).", "r²SCAN+rVV10 single point of a molecule in our DFT code, with a search for lower electronic states, 2 runs (24 atoms): 68 to 71 s each on 16 vCPUs (AMD EPYC, Intel Xeon).", "rev-vdW-DF2 single point of a molecule in our DFT code, with a search for lower electronic states (24 atoms): 65 s on 16 vCPUs (AMD EPYC).", "RPBE single point of a molecule in our DFT code, with a search for lower electronic states (24 atoms): 125 s on 16 vCPUs (Intel Xeon).", "HSE06-D3(BJ) single point of a molecule in our DFT code, with a search for lower electronic states (24 atoms): 13 s on one H100.", "ωB97M-V single point of a molecule in our DFT code, with a search for lower electronic states (24 atoms): 22 s on one H100."]}